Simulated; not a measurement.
{"formula": "Tl3OsBr2Cl6", "space_group": "C2/m", "property": "orbital make-up of the electronic states", "method": {"name": "r²SCAN+rVV10, with Löwdin's projections of the states", "program": "our DFT code", "known_error": "In our tests on 61 crystals, our DFT code and VASP agreed within 0.05 eV on a centre and 1 point on a share nine times in ten, but another choice of orbitals often changes a share by 10 to 60% of itself, and typically moves a centre by 0.1 eV, or by 0.3 for an early metal's d and 0.7 for a metal's p."}, "notes": ["Our DFT code projects the states on free atoms' orbitals, made orthogonal by Löwdin's method, and our own script averages over energy, so counts and shares are approximate.", "A shell's centre is the mean energy of the middle 80% of its filled states, over all its element's atoms, and its marks are the means around their 10% and 90% points. Its count includes its share of the bonds, so a formally empty shell has one too.", "The shares of the highest filled and the lowest empty state are means over any states that are degenerate with them. Those within 0.3 eV can differ, since a flatter band nearby can outweigh that state.", "The rest of the states lies in shells that aren't named, such as most elements' outer s, or in no orbital, as between the atoms. Most metals' empty p shells aren't projected on, so their neighbours' counts and shares take in part of that weight.", "These states are calculated without spin–orbit coupling, which would split Br 4p, Os 5d and Tl 6p, and could mix or swap the make-up of the band edges.", "The remaining notes are on the crystal's structure and ground state.", "The ground state's two gaps alone don't show whether spin–orbit coupling has inverted the bands.", "Without a U, the gap in r²SCAN+rVV10 of a compound with moments on an open d shell can be several times too narrow.", "With spin–orbit coupling a gap in r²SCAN+rVV10 is usually too narrow, unless the bands are inverted, so it needn't be nearer the real one than the gap without.", "The magnetic orders were compared without spin–orbit coupling, which is strong on Os, and can change which is lowest.", "r²SCAN+rVV10 can choose the wrong magnetic order, or give one to a crystal that really has none."], "values": {"filled_shells": {"Tl 6s": {"electrons_per_atom": 1.9, "centre_eV": -3.62, "lower_mark_eV": -5.5, "upper_mark_eV": -0.4}, "Tl 6p": {"electrons_per_atom": 0.8, "centre_eV": null, "lower_mark_eV": null, "upper_mark_eV": -1.1}, "Os 5d": {"electrons_per_atom": 5.9, "centre_eV": -4.21, "lower_mark_eV": -5.9, "upper_mark_eV": -0.9}, "Br 4p": {"electrons_per_atom": 5.4, "centre_eV": -1.09, "lower_mark_eV": -2.6, "upper_mark_eV": -0.3}, "Cl 3p": {"electrons_per_atom": 5.3, "centre_eV": -3.24, "lower_mark_eV": -5.7, "upper_mark_eV": -1.5}}, "shares_within_0.3_eV_of_the_valence_band_top_percent": {"Br 4p": 64, "Tl 6s": 20, "Cl 3p": 9, "Os 5d": 4, "Tl 6p": 1, "the rest": 1}, "shares_within_0.3_eV_of_the_conduction_band_bottom_percent": {"Os 5d": 56, "Cl 3p": 32, "Tl 6s": 5, "Br 4p": 4, "Tl 6p": 3, "the rest": 1}, "shares_of_the_highest_filled_state_percent": {"Br 4p": 71, "Tl 6s": 24, "Cl 3p": 5, "the rest": 1}, "shares_of_the_lowest_empty_state_percent": {"Os 5d": 62, "Cl 3p": 28, "Tl 6p": 6, "Tl 6s": 2, "Br 4p": 1, "the rest": 1}}, "structure": {"cell": {"a": 15.78, "b": 8.237, "c": 5.496, "beta": 92.98}, "sites": [["Tl", "2a", 0, 0, 0], ["Tl", "4f", 0.25, 0.25, 0.5], ["Os", "2d", 0, 0.5, 0.5], ["Br", "4i", 0.1999, 0, 0.06], ["Cl", "4i", 0.3866, 0, 0.7479], ["Cl", "8j", 0.0691, 0.3007, 0.7298]], "relaxed_in": "r²SCAN+rVV10", "starting_structure": "a calculated one from the Alexandria database"}, "ground_state": {"method": "r²SCAN+rVV10", "program": "our DFT code", "energy_above_hull_meV_per_atom": 92, "magnetic_order": "antiferromagnetic"}, "notes_on_the_results": {"notes": ["Part of Tl 6p lies far down, among the s bands, which pull its lower mark down to −15.1 eV, and can pull its centre too, which comes out at −4.77 eV, so neither is given as a value.", "Energies are from the valence-band top, and states are counted down to −12 eV, or −17 for Tl 6s, Tl 6p, Br 4p and Cl 3p. A shell may have gaps between its marks, so its centre is a mean and needn't be a level. Weight in a distant band can pull a mark far out, and the centre too."]}, "run_times": {"this_property": ["Our DFT code, r²SCAN+rVV10 single point with density of states (24 atoms, 5×5×5 k-mesh, 9×9×9 k-mesh for the density of states, spin-polarised): 4.2 min on 16 vCPUs (Intel Xeon)."]}}